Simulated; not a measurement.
{"formula": "Ba8Ag2AuN", "space_group": "P2/m", "property": "electric field gradients and quadrupole couplings", "method": {"name": "r²SCAN", "program": "dft", "known_error": "These runs use the DFT code's usual PAW data, as the ground state did."}, "notes": ["The gradients are for atoms at rest. Vzz is the tensor's principal value of largest size. A coupling is the size of eQVzz/h, for the isotope's tabulated quadrupole moment Q (Stone, IAEA, INDC(NDS)-0833, 2021). A site's number counts its element's sites in the structure's order.", "Spin–orbit coupling is left out, which can move the gradients at and beside Au. In our tests it moved some heavy elements' by next to nothing, and Bi's in Bi₂Se₃ by over half.", "At Ba1, Ba2, Ba3, Ag and N, a coarser mesh of k-points may change the gradient by up to a quarter, or by 0.04 × 10²¹ V/m² where it is small.", "The gradients are those of the magnetic state, whose order, uneven filling of the orbitals or slight distortion can give a site a gradient or an asymmetry that the structure's symmetry forbids. Where it makes a site's atoms differ, the largest is given. An NQR line leaves out the hyperfine field of that order, which would split it.", "The remaining notes are on the crystal's structure and ground state.", "r²SCAN can give a metal moments that are too large, or that the real one lacks, and can choose the wrong order."], "caution": "The crystal's structure or ground state is in some doubt; see the notes after the results.", "structure": {"cell": {"a": 7.566, "b": 9.215, "c": 7.758, "beta": 91.17}, "sites": [["Ba", "2m", 0.2221, 0, 0.8239], ["Ba", "2n", 0.2668, 0.5, 0.7679], ["Ba", "4o", 0.2948, 0.2804, 0.3333], ["Ag", "2i", 0, 0.2839, 0], ["Au", "1g", 0.5, 0, 0.5], ["N", "1h", 0.5, 0.5, 0.5]], "relaxed_in": "r²SCAN", "starting_structure": "a calculated one from the Alexandria database"}, "values": {"sites": {"Ba1": {"Vzz_1e21_V_per_m2": 4.46, "asymmetry": 0.71, "isotope": "137Ba", "quadrupole_coupling_size_MHz": 25.5, "highest_NQR_line_MHz": 13.7}, "Ba2": {"Vzz_1e21_V_per_m2": -18.7, "asymmetry": 0.06, "isotope": "137Ba", "quadrupole_coupling_size_MHz": 107, "highest_NQR_line_MHz": 53.4}, "Ba3": {"Vzz_1e21_V_per_m2": -12.4, "asymmetry": 0.63, "isotope": "137Ba", "quadrupole_coupling_size_MHz": 70.6, "highest_NQR_line_MHz": 37.5}, "Ag": {"Vzz_1e21_V_per_m2": 0.89, "asymmetry": 0.67}, "Au": {"Vzz_1e21_V_per_m2": 8.51, "asymmetry": 0.5, "Vzz_axis": "along b", "isotope": "197Au", "quadrupole_coupling_size_MHz": 113, "highest_NQR_line_MHz": 58.6}, "N": {"Vzz_1e21_V_per_m2": -0.76, "asymmetry": 0.29, "isotope": "14N", "quadrupole_coupling_size_MHz": 0.376, "highest_NQR_line_MHz": 0.309}}}, "ground_state": {"method": "r²SCAN", "program": "dft", "energy_above_hull_meV_per_atom": 66, "magnetic_order": "ferromagnetic", "kind_of_order_is_decided_in_this_method": false}, "notes_on_the_results": {"notes": ["The gradient at Au is less sure than the known error says. Those of linear gold(I) were 11 to 38% too small, and those of square-planar gold(III) up to 1.9 mm/s off, most of all where the measured one is near zero.", "The remaining notes are on the crystal's structure and ground state.", "The magnetic order is undecided, since no order with opposed spins was tried."]}, "run_times": {"this_property": ["r²SCAN single point with electric field gradients (12 atoms, 360 k-points, spin-polarised): 5.2 min on 16 vCPUs (Intel Xeon).", "r²SCAN single point with electric field gradients on a coarser k-mesh as a check (12 atoms, 160 k-points, spin-polarised): 2.8 min on 16 vCPUs (Intel Xeon).", "Together these used 2.1 vCPU-hours."]}}